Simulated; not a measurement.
{"formula": "Pd5Te", "space_group": "C2/m", "property": "vacancy", "of": {"defect": "Te vacancy", "ends_as": "Pd on Te's site beside a vacancy of Pd", "charge": 0}, "method": {"name": "r²SCAN supercell, relaxed in a fixed cell", "program": "our DFT code", "known_error": "In 25 pure metals the vacancy's energy was 0.3 eV from the measured one on average and up to 1.1 eV off; no alloy or metallic compound was checked, and of magnetic compounds only two oxides, whose O vacancies were 0.3 and 0.9 eV too high."}, "notes": ["It is in a supercell of 48 atoms that repeats every 9.8 Å.", "In the compound the chemical potential of Te is at most its element's, and wherever it is lower, the vacancy costs less by as much.", "The values leave out spin–orbit coupling."], "caution": "Some of these results are doubtful; see the notes after them.", "structure": {"cell": {"a": 5.703, "b": 7.963, "c": 8.637, "beta": 96.82}, "sites": [["Pd", "4g", 0, 0.1981, 0], ["Pd", "4i", 0.2578, 0, 0.5137], ["Pd", "4i", 0.3336, 0, 0.8524], ["Pd", "8j", 0.0233, 0.2393, 0.6678], ["Te", "4i", 0.2334, 0, 0.2095]], "relaxed_in": "r²SCAN", "starting_structure": "a calculated one, made by putting other elements into a structure from the Materials Project or the Crystallography Open Database and relaxing it with the learned potential PET-OMat"}, "values": {"formation_energy_with_its_atom_put_in_its_element_eV": 2.47, "the_same_with_no_atom_moved_eV": 2.94, "element_as": "trigonal Te (space group P3_121)", "change_of_net_moment_muB": 0.0}, "ground_state": {"method": "r²SCAN", "program": "our DFT code", "energy_above_hull_meV_per_atom": 0, "magnetic_order": "none"}, "notes_on_the_results": {"notes": ["The energy with no atom moved is rough, since it adds the gain by relaxing as found on the relaxation's coarser k-points.", "Relaxing moves the nearest atoms: 8 Pd by between 2.19 Å inwards and 0.08 Å outwards. One Pd atom moves into the empty site and leaves its own, so the defect is an antisite beside a vacancy of Pd. The distances that shorten by 0.4 Å or more, to under 3.6 Å, are 3 Pd–Pd from 4.16 to 2.72 Å, 2 Pd–Pd from 4.81 to 2.89 Å and 1 Pd–Pd from 5.70 to 3.39 Å.", "The final run's finer k-points lowered the vacancy's energy by 0.10 eV, which is included. A learned potential (PET-OMat) gave DFT its first guess. It also pushed the atoms around this vacancy to look for other minima, and the lowest that it reached in that way led DFT to the form that counts. Such a search can miss a still lower one. Also relaxed: the same site from its first guess, 0.10 eV higher (its largest move is Pd's 0.23 Å).", "The remaining notes are on the crystal's structure and ground state.", "An estimate puts this formula's other structure higher. It rests on a stored DFT result in VASP's r²SCAN, shifted by a fit to the scale of our DFT code's r²SCAN. Only the shift depends on a structure that a learned potential relaxed."]}, "run_times": {"this_property": ["The learned potential PET-OMat, relaxations of a supercell with a vacancy (47 atoms, 1 defect position): 23 s on 16 vCPUs (AMD EPYC).", "Our DFT code, r²SCAN relaxation in a fixed cell, 2 runs (3×3×3 k-mesh, 4 steps): 61 s (47 atoms) and 93 s (48 atoms) on 16 vCPUs (Intel Xeon).", "Our DFT code, r²SCAN relaxation in a fixed cell (47 atoms, 3×3×3 k-mesh, 4 steps): 87 s on 4 vCPUs (AMD EPYC 9R45).", "Our DFT code, r²SCAN single point, 4 runs (47 atoms): from 2.2 min (3×3×3 k-mesh, spin-polarised) to 4.5 min (180 k-points) on 16 vCPUs (Intel Xeon), summing to 13 min.", "Our DFT code, r²SCAN single point, 4 runs: from 10 s (12 atoms, 108 k-points) to 9.1 min (47 atoms, 3×3×3 k-mesh, spin-polarised) on 4 vCPUs (Intel Xeon), summing to 12 min.", "Our DFT code, r²SCAN single point (47 atoms, 180 k-points): 8 s on one H100 GPU.", "Together these used 5.1 vCPU-hours and 8 s of an H100.", "Its runs, timed or not, include those on the perfect crystal, but not any shared ones behind its element's energy."]}}